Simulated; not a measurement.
{"formula": "K7Au5O2", "space_group": "Immm", "property": "Bader charges", "method": {"name": "r²SCAN, with Bader's analysis of the density", "program": "our DFT code", "known_error": "In our tests on over 100 crystals, our DFT code's and VASP's mean charges of an element differed by 0.01 e in the median, and by about 0.3 e at most, in perchlorates, where our DFT code's match a calculation with all the electrons."}, "notes": ["Sites are numbered by element in the order of the structure's list, and are given only where an element's atoms differ by 0.05 e or more.", "A Bader charge is not an oxidation state: in a salt it's usually smaller, and in an alloy it also counts how the atoms share the space.", "Our own script averages the atoms' charges, and gives any maximum of the density on a bond between two like atoms of a non-metal or metalloid to those atoms.", "The values leave out spin–orbit coupling.", "The remaining notes are on the crystal's structure and ground state.", "In an intermetallic compound, boride, carbide or silicide of a transition metal, the gap in r²SCAN can be too wide as well as too narrow.", "With spin–orbit coupling a gap in r²SCAN is usually too narrow, so it needn't be nearer the real one than the gap without."], "values": {"mean_charges_e": {"K": 0.79, "Au": -0.61, "O": -1.24}, "charges_of_unlike_sites_e": {"Au1": 0.09, "Au2": -0.77, "Au3": -0.81}, "mean_basin_volumes_Å3": {"K": 21.1, "Au": 40.9, "O": 16.4}}, "structure": {"cell": {"a": 5.295, "b": 9.103, "c": 15.993}, "sites": [["K", "2a", 0, 0, 0], ["K", "4h", 0, 0.2164, 0.5], ["K", "8l", 0, 0.2795, 0.1635], ["Au", "2d", 0.5, 0, 0.5], ["Au", "4i", 0, 0, 0.2911], ["Au", "4j", 0.5, 0, 0.1618], ["O", "4g", 0, 0.2791, 0]], "relaxed_in": "r²SCAN", "starting_structure": "a calculated one, made by putting other elements into a structure from the Materials Project or the Crystallography Open Database and relaxing it with the learned potential PET-OMat"}, "ground_state": {"method": "r²SCAN", "program": "our DFT code", "energy_above_hull_meV_per_atom": 21, "magnetic_order": "none"}, "run_times": {"this_property": ["Our DFT code, r²SCAN single point with Bader charges (14 atoms, 96 k-points): 38 s on 4 vCPUs (Intel Xeon)."]}}